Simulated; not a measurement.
{"formula": "CoSe2", "space_group": "Pa-3", "property": "relaxed structure and ground state", "method": {"name": "BEEF-vdW", "program": "VASP 6.6.1", "in_general": "The crystal is relaxed with density functional theory in VASP, a plane-wave PAW code, using BEEF-vdW, a nonlocal van der Waals functional that was trained on molecules, solids and surfaces, with spin. DFT starts from a learned potential's guess (PET-MAD or PET-OMat) where that lies near the starting structure, and from the starting structure too where the guess goes far. A few collinear magnetic orders are tried wherever a moment survives, and the relaxation keeps the starting symmetry unless such an order lowers it. All this is at 0 K, for perfectly ordered crystals, without zero-point energy, spin–orbit coupling or a Hubbard U. VASP gives the energies, forces and stresses, and our own optimiser moves the atoms and the cell, with the stress corrected for the finite cutoff.", "caveats": ["The ground state's runs didn't search the filling of the open d or f shell, so a state of lower energy, perhaps with a gap, may have been missed."]}, "structure": {"cell": {"a": 5.924}, "sites": [["Co", "4a", 0, 0, 0], ["Se", "8c", 0.3777, 0.3777, 0.3777]], "relaxed_in": "BEEF-vdW", "starting_structure": "a measured one from the Crystallography Open Database", "before_relaxation": {"space_group": "Pa-3", "cell": {"a": 5.859}, "sites": [["Co", "4a", 0, 0, 0], ["Se", "8c", 0.3795, 0.3795, 0.3795]]}}, "values": {"volume_Å3_per_atom": 17.32, "density_g_per_cm3": 6.93, "formation_energy_eV_per_atom": -0.212, "band_gap_eV": 0.0, "magnetic_order": "ferromagnetic", "net_spin_moment_μB_per_formula_unit": 0.98, "largest_atomic_spin_moment_μB": 0.96}, "measured": ["Measured at an unlisted temperature: a = 5.859 Å (Acta Chemica Scandinavica, 1969; COD 9012536). The relaxed volume is 3.4% larger. In the measured cell, the relaxed fractional coordinates put every atom within 0.02 Å of its measured place."], "notes_on_the_results": {"notes": ["Relaxed CoSe₂: space group Pa-3, 12 atoms in the primitive cell, 17.32 Å³ per atom, 6.93 g/cm³", "Neighbours: Co has 6 Se at 2.46 Å [CoSe₆ octahedron, angles 85 to 95°]. Se has 3 Co at 2.46 Å and 1 Se at 2.51 Å.", "Formation energy: −0.212 eV per atom, from ferromagnetic hcp Co (space group P6_3/mmc) and trigonal Se (space group P3_121).", "Magnetism: ferromagnetic, with a net moment of 0.98 μB per formula unit (μ₀M = 0.219 T). The moments within atomic spheres, whose radii are about 0.4 of each atom's shortest bond and so grow with it, are Co 0.96 μB.", "This is the lowest state found from 13 collinear starts. On the structure relaxed from parallel spins, rougher runs with fewer k-points give the states these energies in meV per Co, by the share of Co–Co pairs that are opposed: parallel, 0; 1/3 at 4.19 Å and 1/3 at 5.92 Å, +26; 1/4 at 4.19 Å and half at 5.92 Å, +27; half at 4.19 Å and 2/3 at 5.92 Å (0.7 μB on Co), +40; 2/3 at 4.19 Å and none at 5.92 Å (0.6 μB on Co), +53. The list leaves out further states, from +46 up.", "Band gap (BEEF-vdW): none, so it is a metal. The density of states at the Fermi level, averaged over about 0.1 eV, is 0.32 per eV per atom. Its spin polarisation is 82%, in favour of the majority spin. It isn't a half-metal: the minority spin has a gap of 0.61 eV, but the Fermi level lies 0.29 eV above it."]}, "run_times": {"this_calculation": ["VASP, BEEF-vdW single point, 11 runs (12 atoms): from 22 s (3×3×3 k-mesh, spin-polarised, light settings) to 3.2 min (5×5×5 k-mesh, spin-polarised, light settings) on 16 vCPUs, summing to 17 min.", "VASP, BEEF-vdW single point, 9 runs (spin-polarised): from 5.2 min (24 atoms, 4×4×4 k-mesh, light settings) to 13 min (24 atoms, 128 k-points) on 32 vCPUs, summing to 82 min.", "The learned potential PET-OMat, finite-difference Hessian to precondition DFT's relaxation, 8 runs: from 7 s (12 atoms) to 14 s (24 atoms) on 4 vCPUs, summing to 71 s.", "VASP, BEEF-vdW relaxation, 6 runs (12 atoms): from 2.8 min (5×5×5 k-mesh, 4 steps) to 13 min (5×5×5 k-mesh, spin-polarised, 6 steps) on 16 vCPUs, summing to 59 min.", "VASP, BEEF-vdW relaxation, 2 runs (24 atoms, spin-polarised, 3 steps): 17 min (48 k-points) and 25 min (128 k-points) on 32 vCPUs (AMD EPYC).", "VASP, BEEF-vdW single point with band energies (12 atoms, 256 k-points, bands at 76 k-points, spin-polarised): 5.2 min on 16 vCPUs (Intel Xeon).", "Together these used 88 vCPU-hours."]}}